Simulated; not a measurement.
{"material": "amorphous Si₈₉Al₁₁ oxide", "nominal_atomic_percent": {"Al": 3.74, "O": 66.04, "Si": 30.22}, "how_its_cells_were_made": "The learned potential PET-MAD-S 1.6 cooled 6 melts of about 101 atoms (starting temperature 3900 to 4500 K) at 85 to 99 K/ps, with its pressure corrected to DFT's, to 45% of their starting temperature, and then to 300 K in a few ps. VASP, in r²SCAN+rVV10 without spin, then relaxed each glass's atoms and volume at 0 K. Springs kept the hot anions from pairing. So fast a quench leaves more disorder than a real glass has, and the composition may really crystallise or unmix.", "cell": "Number 3 of 6. One cell's values scatter about the glass's.", "atoms_in_the_cell": {"Al": 4, "O": 66, "Si": 30}, "structure": {"method": "A learned potential's quench, last relaxed in r²SCAN+rVV10 by our DFT code.", "cubic_cell_side_angstrom": 11.366, "positions_angstrom": {"Al": [[7.43, 6.0, 8.74], [5.79, 7.6, 7.19], [5.2, 2.07, 6.13], [4.62, 10.1, 6.56]], "O": [[0.22, 9.01, 8.1], [9.97, 7.61, 6.54], [0.23, 8.33, 1.66], [4.62, 9.81, 10.43], [8.77, 2.17, 7.87], [4.12, 6.52, 10.6], [10.37, 10.14, 5.97], [2.04, 6.78, 0.72], [8.71, 4.62, 0.24], [3.41, 9.73, 3.05], [10.99, 4.23, 3.82], [0.24, 7.62, 10.38], [8.98, 9.48, 8.01], [4.41, 7.8, 1.49], [10.88, 5.94, 0.87], [4.22, 1.56, 9.6], [4.98, 6.68, 6.05], [4.45, 4.84, 4.25], [11.34, 1.88, 8.26], [2.43, 1.81, 7.74], [3.02, 10.77, 8.62], [3.91, 5.16, 1.48], [1.06, 6.57, 8.02], [5.53, 2.47, 0.38], [5.68, 6.4, 8.64], [8.16, 2.06, 0.76], [8.65, 7.28, 1.0], [4.89, 4.11, 9.84], [1.17, 4.06, 7.25], [7.07, 10.37, 9.39], [6.18, 2.7, 7.36], [4.67, 0.49, 7.04], [9.58, 0.24, 9.45], [1.23, 8.72, 4.15], [0.76, 2.0, 3.11], [6.73, 8.77, 0.1], [10.28, 0.56, 4.22], [4.68, 8.92, 7.95], [0.62, 1.91, 5.75], [9.12, 9.35, 10.67], [3.64, 2.76, 5.61], [8.11, 7.08, 9.85], [3.28, 5.35, 8.28], [5.9, 8.92, 3.45], [3.66, 2.87, 2.78], [7.05, 1.94, 9.75], [10.48, 3.1, 1.44], [8.01, 10.38, 4.55], [1.55, 11.27, 4.3], [3.05, 3.07, 0.14], [7.53, 6.87, 7.14], [9.14, 5.53, 5.31], [6.45, 0.07, 0.26], [6.12, 9.24, 6.05], [1.5, 4.17, 1.94], [3.23, 9.78, 5.65], [10.86, 6.86, 3.79], [9.93, 2.7, 10.26], [7.91, 7.79, 4.78], [5.74, 2.37, 4.48], [7.7, 4.35, 8.77], [10.12, 9.38, 3.46], [3.72, 7.31, 3.91], [2.49, 8.38, 9.38], [8.97, 5.4, 2.7], [2.49, 5.88, 5.82]], "Si": [[9.32, 3.11, 0.33], [4.36, 3.22, 4.21], [6.98, 9.12, 4.63], [11.32, 8.32, 3.26], [8.64, 6.93, 5.93], [4.39, 8.44, 2.98], [6.19, 10.11, 10.75], [4.39, 2.8, 10.65], [8.16, 8.09, 11.08], [1.99, 5.45, 7.3], [9.28, 5.81, 1.17], [10.28, 9.07, 7.17], [4.45, 5.58, 9.34], [3.63, 6.58, 0.77], [7.37, 2.83, 8.41], [2.36, 9.88, 4.3], [0.23, 3.4, 2.56], [6.83, 1.62, 11.32], [9.91, 1.75, 8.95], [0.51, 7.18, 0.55], [0.46, 1.08, 4.39], [3.57, 0.88, 8.29], [1.0, 7.87, 8.97], [8.71, 10.26, 9.39], [10.01, 5.5, 3.93], [3.03, 3.8, 1.62], [1.05, 2.44, 7.2], [3.9, 6.14, 5.03], [3.69, 9.41, 9.19], [9.66, 10.48, 4.55]]}}, "density": {"method": "The volume that VASP's r²SCAN+rVV10 gave after the learned potential's quench.", "known_error": "It was 4% from the measured density (root mean square) in 45 oxide glasses and dense films.", "g_per_cm3": 2.27}, "thermal_conductivity": {"method": "Calculated by the harmonic theory of Allen and Feldman, in r²SCAN+rVV10 without spin, by our plane-wave PAW DFT code. That relaxed the cell's atoms again at its volume, to 0.003 eV/Å, and found its force constants by perturbation theory, at 500 eV and Γ. They were interpolated to 4×4×4 wavevectors, with the long-ranged forces of the Born charges. A mode's diffusivity sums its couplings to the others by the heat flux, and we gave that sum's delta function a Gaussian's standard deviation of 1.5 meV, which is four spacings of the lower half of the modes. The modes have Bose–Einstein statistics, and the structure is frozen at every temperature. Anharmonicity, the long free paths of sound waves, any electrons' heat and a film's interfaces are left out.", "known_error": "It usually reads low, and it failed its check on films. For about 55 bulk oxide glasses at room temperature, it gave a median 0.8 of the measured value, and 0.65 to 1.1 for eight in ten. About a quarter of those were measured as diffusivities, which we multiplied by our own heat capacities. For 19 oxide and nitride films the median was 0.8 too, but that range was 0.5 to 1.6, and it predicted the changes between one laboratory's films no better than assuming none. In–Zn and In–Ga–Zn oxides read 0.45 to 0.75, and no oxide of Hf or Zr could be checked. Other temperatures are nearly unchecked, and the cold values can be much lower still, as Si₃N₄'s was at 100 K.", "at_300_k_w_per_m_k": 0.975, "along_x_y_and_z_at_300_k_w_per_m_k": [0.92, 1.06, 0.939], "by_temperature_w_per_m_k": {"100 K": 0.472, "150 K": 0.668, "200 K": 0.804, "250 K": 0.901, "300 K": 0.975, "400 K": 1.07, "500 K": 1.14, "600 K": 1.18}}, "dielectric_response": {"method": "Perturbation theory in r²SCAN+rVV10 by our DFT code, on a shifted 2×2×2 mesh, with the ions' part from the harmonic modes at Γ. One soft mode can dominate that part in a cell.", "known_error": "These weren't themselves checked against measurements. In 356 oxide cells both constants were a median 2% above those of a method in VASP, whose static constant erred by about 25% against measured oxides. That one was 1.6 to 1.8 times too high for five of nine films with much La or Zr, and only 0.4 to 0.6 of the four highest measured constants, those of Nb₂O₅, SrTa₂O₆, LaLuO₃ and a bismuth borate.", "electronic_dielectric_constant": 2.17, "static_dielectric_constant": 3.98, "mean_born_charges_e": {"Al": 2.61, "O": -1.62, "Si": 3.21}}, "run_times": ["r²SCAN+rVV10 relaxation, perturbation theory with a field and Allen–Feldman sums in our DFT code (100 atoms): 499 s on 16 vCPUs (AMD EPYC)."]}